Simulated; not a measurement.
{"formula": "FeIr4Al5", "space_group": "P4/mmm", "property": "relaxed structure and formation energy", "method": {"name": "r²SCAN", "program": "our DFT code", "known_error": "On alloys and other crystals with few anions or none in our tests, it missed measured formation enthalpies by 0.05 eV per atom and volumes by 1.5% on average. Its competing phases and elements may have used one too. Put on one zero, their energies agreed within 0.13 meV per atom in nine of ten, but about one magnetic run in fifty ended in another state."}, "notes": ["A learned potential took the relaxation's first steps, and DFT finished it. No distortion of lower symmetry was looked for, except any that an order of spins or orbitals brings, so the crystal may be unstable against one.", "The values with spin–orbit coupling rest on a further run, with no atom moved. All the others leave it out. In our tests on six compounds, our DFT code and VASP differed by 0.01 eV per atom on average in the coupling's effect on the formation energy.", "The hull is built from a list of measured and predicted phases of these elements, in the same method. Most of those were relaxed by a learned potential and then loosely by DFT, which in a few left the potential's cell as it was.", "In our tests the cohesive energies of 22 transition metals missed by 0.4 eV per atom on average, and a compound carries its elements' errors in proportion.", "The states at the Fermi level are averaged over about 0.1 eV.", "A label such as Ir1 counts that element's sites, in the structure's order.", "The formation energy is relative to ferromagnetic bcc Fe, fcc Ir and fcc Al.", "Our list of phases has no other structure of this formula, so none was compared.", "r²SCAN puts the magnetic metals Cr, Fe and Co too low in energy beside many of their compounds, so one that has been made can seem unstable, most of all where that element is among its competing phases. In our tests, the formation energies of CoSb, Co₂P, Zr₂Co, HfCo₂, FeGe, FeSi and Cr₃Si lay about 0.1 to 0.2 eV per atom above measured ones, but those of Pt's alloys with Cr or Fe (CrPt₃, FePt, FePt₃ and Fe₃Pt) lay about as far below."], "structure": {"cell": {"a": 2.96, "c": 14.834}, "sites": [["Fe", "1a", 0, 0, 0], ["Ir", "2g", 0, 0, 0.195], ["Ir", "2g", 0, 0, 0.3985], ["Al", "1d", 0.5, 0.5, 0.5], ["Al", "2h", 0.5, 0.5, 0.0886], ["Al", "2h", 0.5, 0.5, 0.2944]], "relaxed_in": "r²SCAN", "before_relaxation": {"source": "a calculated one from the Alexandria database", "space_group": "P4/mmm", "cell": {"a": 2.981, "c": 14.995}, "sites": [["Fe", "1a", 0, 0, 0], ["Ir", "2g", 0, 0, 0.1953], ["Ir", "2g", 0, 0, 0.3986], ["Al", "1d", 0.5, 0.5, 0.5], ["Al", "2h", 0.5, 0.5, 0.0885], ["Al", "2h", 0.5, 0.5, 0.2944]]}}, "values": {"formation_energy_eV_per_atom": -0.886, "energy_above_hull_meV_per_atom": 21, "cohesive_energy_eV_per_atom": 6.0, "band_gap_eV": 0.0, "states_at_fermi_level_per_eV_per_atom": 0.15, "unenhanced_sommerfeld_coefficient_mJ_per_K2_per_mol_of_atoms": 0.36, "density_g_per_cm3": 12.26, "volume_Å3_per_atom": 13.0, "magnetic_order": "none", "formation_energy_with_spin_orbit_eV_per_atom": -0.865, "band_gap_with_spin_orbit_eV": 0.0, "states_at_fermi_level_with_spin_orbit_per_eV_per_atom": 0.15, "dimensions_of_bonding": 3, "is_polar": false, "nearest_neighbours_Å": {"Fe–Al": 2.47, "Ir–Al": 2.56}, "neighbours": {"Fe": "8 Al at 2.47 Å and 2 Ir at 2.89 Å", "Ir1": "8 Al (4 at 2.56 and 4 at 2.62 Å), 1 Fe at 2.89 Å and 5 Ir (4 at 2.96 and 1 at 3.02 Å)", "Ir2": "8 Al (4 at 2.58 and 4 at 2.60 Å) and 6 Ir (4 at 2.96, 1 at 3.01 and 1 at 3.02 Å)", "Al1": "8 Ir at 2.58 Å and 6 Al (4 at 2.96 and 2 at 3.05 Å)", "Al2": "4 Fe at 2.47 Å, 4 Ir at 2.62 Å and 5 Al (1 at 2.63 and 4 at 2.96 Å)", "Al3": "8 Ir (4 at 2.56 and 4 at 2.60 Å) and 6 Al (4 at 2.96 and 2 at 3.05 Å)"}, "shortest_distances_of_other_pairs_Å": {"Fe–Fe": 2.96}, "lowest_mixture_of_other_formulas": [{"formula": "FeIr5Al6", "space_group": "Cmmm", "share_of_atoms": 0.933, "formation_energy_eV_per_atom": -0.933, "structure_is_from": "Alexandria"}, {"formula": "Fe2Al", "space_group": "P-3m1", "share_of_atoms": 0.033, "formation_energy_eV_per_atom": -0.227, "structure_is_from": "Alexandria"}, {"formula": "IrAl2", "space_group": "Cmcm", "share_of_atoms": 0.033, "formation_energy_eV_per_atom": -0.881, "structure_is_by_analogy": true}], "energy_above_that_mixture_meV_per_atom": 21}, "notes_on_the_results": {"notes": ["The relaxed crystal is itself among the listed phases, one from Alexandria.", "This is the lowest state found from 12 collinear starts. With the two compared states relaxed and with the full k-points, this state lies 133 meV per Fe below parallel spins. Of the final runs with clear moments, the lowest is antiferromagnetic, with moments of up to 2.1 μB, and lies 73 meV per Fe above the ground state."]}, "run_times": {"relaxation_and_ground_state": ["The learned potential PET-OMat, first guess at the structure, which DFT may not use (10 atoms): 9 s on 4 vCPUs (AMD EPYC).", "Our DFT code, r²SCAN single point, 13 runs (10 atoms): from 10 s (507 k-points, light settings) to 39 s (676 k-points, spin-polarised) on 4 vCPUs (AMD EPYC), summing to 3.5 min.", "Our DFT code, r²SCAN single point, 10 runs (spin-polarised): from 11 s (20 atoms, 162 k-points, light settings) to 67 s (40 atoms, 128 k-points, light settings) on 16 vCPUs (AMD EPYC), summing to 4.3 min.", "Our DFT code, r²SCAN relaxation, 4 runs: from 8 s (10 atoms, 324 k-points, 5 steps) to 56 s (20 atoms, 360 k-points, spin-polarised, 6 steps) on 16 vCPUs (AMD EPYC), summing to 1.8 min.", "Our DFT code, r²SCAN single point with band energies (10 atoms, 507 k-points, bands at 169 k-points): 8 s on 16 vCPUs (AMD EPYC).", "Our DFT code, r²SCAN single point with density of states (10 atoms, 162 k-points, 1,296-point k-mesh for the density of states): 24 s on 4 vCPUs (AMD EPYC).", "Our DFT code, r²SCAN+SOC single point with density of states (10 atoms, 162 k-points, 1,296-point k-mesh for the density of states): 16 s on 16 vCPUs (AMD EPYC).", "Together these used 2.0 vCPU-hours."]}}